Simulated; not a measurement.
{"formula": "Ca2PdIn3", "space_group": "Pmm2", "property": "optical response and colour of a metal", "method": {"name": "r²SCAN", "program": "dft", "known_error": "In our tests on 21 metals, its reflectance near 633 nm missed the measured one by 4 percentage points in the median, but by 19 to 28 in copper, TiN and AuAl₂, and in an earlier test by 38 in VN."}, "notes": ["The spectrum is that of independent particles, without local fields or spin–orbit coupling. The free electrons' damping isn't calculated, but taken as 0.1 eV. The transitions between bands are smeared by 0.1 eV, and their lifetimes, which would smooth peaks and dips, are left out.", "A reflectance is a flat surface's at normal incidence, and the colour is that of its mirror reflection in daylight. They and ε are means over polarisations. The film is free-standing and has that mean ε, and the sunlight is AM1.5G. The sphere is far smaller than the wavelength, and a value for a range is a mean over photon energy. The dip is the lowest clear local minimum from 390 to 750 nm, and its place is only rough.", "The lowest plasmon is taken as the first energy at which ε₁ rises through zero with an ε₂ under 2, or under 5 if that zero is sharp. The strongest peak of energy loss can lie far higher. Over 8 eV ε₁ often grazes zero, so the plasmon can be many eV wide, and another zero could have counted. Its energy hasn't been tested against measurement."], "values": {"unscreened_plasma_energy_of_free_electrons_eV": 5.18, "least_unscreened_plasma_energy_over_polarisations_eV": 3.84, "polarisation_of_plasmon_and_onset": "along a", "lowest_plasmon_eV": 10.89, "interband_onset_eV": null, "reflectance_percent": {"450 nm": 49, "550 nm": 65, "633 nm": 59, "650 nm": 57}, "permittivity_at_633_nm": {"ε1": -5.9, "ε2": 21}, "dip_in_reflectance": {"wavelength_nm": 670, "reflectance_percent": 57}, "interband_ε2": {"0.5 eV": 21, "0.75 eV": 24, "1 eV": 24, "1.25 eV": 14, "1.5 eV": 20, "2 eV": 20, "3 eV": 9.1, "5 eV": 4.5}, "plasmonic_quality_−ε1/ε2_at_633_nm": 0.29, "colour_CIELAB": {"L*": 83, "a*": -6, "b*": 11, "C*": 12}, "sunlight_absorbed_by_an_opaque_piece_percent": 37, "daylight_through_a_10_nm_film_percent": 28, "width_of_hyperbolic_range_eV": 0.0, "absorption_of_a_small_sphere_in_water_um2_per_um3": {"400 to 700 nm": 25, "700 to 1350 nm": 6.3}, "mean_interband_ε2_from_800_to_2500_nm": 21}, "structure": {"cell": {"a": 3.715, "b": 4.774, "c": 8.521}, "sites": [["Ca", "1a", 0, 0, 0], ["Ca", "1b", 0, 0.5, 0.4549], ["Pd", "1c", 0.5, 0, 0.3051], ["In", "1c", 0.5, 0, 0.6249], ["In", "1d", 0.5, 0.5, 0.1501], ["In", "1d", 0.5, 0.5, 0.8093]], "relaxed_in": "r²SCAN", "starting_structure": "a calculated one from the Alexandria database"}, "ground_state": {"method": "r²SCAN", "program": "dft", "energy_above_hull_meV_per_atom": 74, "magnetic_order": "none"}, "notes_on_the_results": {"notes": ["The free electrons' plasma energy is 5.18 eV (6.7 along a, 4.5 along b and 3.8 along c). The plasmon is given for light polarised along a, where the crystal conducts best. That polarisation's ε₁ first rises through zero at 3.63 eV, but with an ε₂ of 4.1 that is too damped to count as a plasmon. With such a loss a zero counts only if its width is under a fifth of its energy, and this one's width is 2.01 eV. The lowest zero that is sharp, or has little loss, is the plasmon at 10.89 eV.", "Up to 8 eV, the mean ε₂ of the transitions between bands has a local peak of 22 at 1.7 eV. For light polarised along a, the ε₂ of the transitions between bands is already over 1 at 0.3 eV, the lowest energy that is looked at, so no onset is given. A clear window, in which it stays under 1 just above the plasmon, is looked for only where the plasmon lies under 5 eV.", "At 633 nm, by axis, ε is −0.53 + 14i along a, −12 + 26i along b and −5.5 + 22i along c. Depending on the polarisation, it reflects 48% along a, 67% along b and 60% along c, a contrast of 19 points.", "Between 0.5 and 5 eV, a small sphere of it in water absorbs with its most prominent peak at 1.72 eV, where its cross-section for each volume is 14 μm² per μm³ and ε is −4.3 + 6.0i for the polarisation that absorbs most. By 5 eV that cross-section has risen further, to 111. The sphere's plasmon needs ε₁ near −3.5 and a small ε₂.", "From 3.64 eV to 4.36 eV, ε₁ is negative for one polarisation and positive for another, and that is the widest of several such stretches. But to count as hyperbolic it has to be larger in size than ε₂ in both, and no such range is 0.05 eV wide. Within that stretch it comes nearest at 4.20 eV, where ε is 0.35 + 5.5i along a, −3.4 + 7.5i along b and −5.4 + 7.6i along c."]}, "run_times": {"this_property": ["r²SCAN single point with independent-particle optics (6 atoms, 378 k-points, 189-point k-mesh for the optics, 99 bands, k·p interpolation between the k-points): 54 s on 4 vCPUs (AMD EPYC)."]}}